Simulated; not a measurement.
{"formula": "ScCoIn5", "space_group": "P4/mmm", "property": "electric field gradients and quadrupole couplings", "method": {"name": "r²SCAN", "program": "dft", "known_error": "In our tests on 74 crystals, 83 quadrupole couplings of various elements lay typically 10% from the measured ones, and within 25% four times in five, though small ones can be far off."}, "notes": ["The gradients are for atoms at rest. Vzz is the tensor's principal value of largest size. A coupling is the size of eQVzz/h, for the isotope's tabulated quadrupole moment Q (Stone, IAEA, INDC(NDS)-0833, 2021). A site's number counts its element's sites in the structure's order.", "Spin–orbit coupling is left out, which can move the gradients at and beside In. In our tests it moved some heavy elements' by next to nothing, and Bi's in Bi₂Se₃ by over half.", "The remaining notes are on the crystal's structure and ground state.", "r²SCAN puts the magnetic metals Cr, Fe and Co too low in energy beside many of their compounds, so one that has been made can seem unstable, most of all where that element is among its competing phases."], "caution": "Some of these results are doubtful; see the notes after them.", "values": {"sites": {"Sc": {"Vzz_1e21_V_per_m2": -0.21, "asymmetry": 0.0, "isotope": "45Sc", "quadrupole_coupling_size_MHz": 1.1, "highest_NQR_line_MHz": 0.236}, "Co": {"Vzz_1e21_V_per_m2": 0.62, "asymmetry": 0.0, "isotope": "59Co", "quadrupole_coupling_size_MHz": 6.3, "highest_NQR_line_MHz": 1.35}, "In1": {"Vzz_1e21_V_per_m2": 8.22, "asymmetry": 0.0, "Vzz_axis": "along c", "isotope": "115In", "quadrupole_coupling_size_MHz": 153, "highest_NQR_line_MHz": 25.6}, "In2": {"Vzz_1e21_V_per_m2": 18.1, "asymmetry": 0.54, "Vzz_axis": "at right angles to c", "isotope": "115In", "quadrupole_coupling_size_MHz": 338, "highest_NQR_line_MHz": 55.0}}}, "structure": {"cell": {"a": 4.482, "c": 7.296}, "sites": [["Sc", "1a", 0, 0, 0], ["Co", "1b", 0, 0, 0.5], ["In", "1c", 0.5, 0.5, 0], ["In", "4i", 0, 0.5, 0.3019]], "relaxed_in": "r²SCAN", "starting_structure": "a calculated one from the Alexandria database"}, "ground_state": {"method": "r²SCAN", "program": "dft", "energy_above_hull_meV_per_atom": 2, "magnetic_order": "none"}, "notes_on_the_results": {"notes": ["By Löwdin's projections, In1's p orbital along the axis of Vzz holds 0.65 electrons, and the two across it 0.79 each on average; In2's p orbital along the axis of Vzz holds 0.55 electrons, and the two across it 0.79 each on average. These counts move charge from anions to cations, so they compare only between sites with like neighbours, and to about 0.03 electron. In our tests such counts followed large changes of a gradient, but not always those of about 10%.", "At Sc and Co, a coarser mesh of k-points may change the gradient by up to a quarter, or by 0.04 × 10²¹ V/m² where it is small."]}, "run_times": {"this_property": ["r²SCAN single point with electric field gradients (7 atoms, 2,592 k-points): 15 s on 16 vCPUs (AMD EPYC).", "r²SCAN single point with electric field gradients (7 atoms, 1,176 k-points): 25 s on 4 vCPUs (AMD EPYC).", "r²SCAN single point (7 atoms, 640 k-points): 20 s on 4 vCPUs (AMD EPYC).", "Together these used 7.0 vCPU-minutes."]}}